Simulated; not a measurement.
{"formula": "Li2CaCeBr8", "space_group": "P-1", "property": "relaxed structure and formation energy", "method": {"name": "r²SCAN+rVV10", "program": "dft", "known_error": "On compounds with a large volume per atom in our tests, it missed measured formation enthalpies by 0.06 eV per atom and volumes by 1.7% on average. Its competing phases and elements may have used any of our builds. Put on one zero, their energies agreed within 0.13 meV per atom in nine of ten, but about one magnetic run in fifty ended in another state."}, "notes": ["A learned potential took the relaxation's first steps, and DFT finished it. No distortion of lower symmetry was looked for, except any that an order of spins or orbitals brings, so the crystal may be unstable against one.", "The hull is built from a list of measured and predicted phases of these elements, in the same method. Most of those were relaxed by a learned potential and then loosely by DFT, which in a few left the potential's cell as it was.", "A label such as Br1 counts that element's sites, in the structure's order.", "The formation energy is relative to bcc Li, fcc Ca, fcc Ce and solid Br₂.", "Our list of phases has no other structure of this formula, so none was compared.", "r²SCAN leaves the 4f electron of trivalent Ce at the Fermi level, which can make an insulator a metal. A partly filled 4f shell has several states in r²SCAN, and a calculation can end in one that is up to 0.1 eV per atom above the lowest.", "The gap of a halide in r²SCAN+rVV10 is typically 25 to 35% too narrow, by our tests."], "caution": "Some of these results are doubtful; see the notes after them.", "structure": {"cell": {"a": 6.782, "b": 6.847, "c": 8.523, "alpha": 73.05, "beta": 89.74, "gamma": 77.74}, "sites": [["Li", "2i", 0.4532, 0.3535, 0.1729], ["Ca", "1a", 0, 0, 0], ["Ce", "1b", 0, 0, 0.5], ["Br", "2i", 0.0982, 0.2613, 0.1954], ["Br", "2i", 0.1205, 0.2339, 0.684], ["Br", "2i", 0.3818, 0.7515, 0.5407], ["Br", "2i", 0.395, 0.7431, 0.0672]], "relaxed_in": "r²SCAN+rVV10", "before_relaxation": {"source": "a calculated one from the Alexandria database", "space_group": "P-1", "cell": {"a": 7.006, "b": 7.199, "c": 8.695, "alpha": 74.08, "beta": 89.72, "gamma": 77.45}, "sites": [["Li", "2i", 0.4538, 0.3591, 0.1723], ["Ca", "1a", 0, 0, 0], ["Ce", "1b", 0, 0, 0.5], ["Br", "2i", 0.1199, 0.2329, 0.2058], ["Br", "2i", 0.1208, 0.2165, 0.6889], ["Br", "2i", 0.3655, 0.7464, 0.5512], ["Br", "2i", 0.3776, 0.7338, 0.0598]]}}, "values": {"formation_energy_eV_per_atom": -1.847, "energy_above_hull_meV_per_atom": 39, "cohesive_energy_eV_per_atom": 3.65, "band_gap_eV": 1.12, "gap_is_direct": true, "least_direct_gap_eV": 1.12, "density_g_per_cm3": 3.75, "volume_Å3_per_atom": 30.77, "magnetic_order": "none", "dimensions_of_bonding": 3, "is_polar": false, "nearest_neighbours_Å": {"Li–Br": 2.48, "Ce–Br": 2.74, "Ca–Br": 2.83}, "neighbours": {"Li": "4 Br at 2.48 to 2.61 Å [LiBr₄ tetrahedron, angles 100 to 126°]", "Ca": "6 Br (2 at 2.83, 2 at 2.92 and 2 at 2.95 Å) [CaBr₆ octahedron, angles 82 to 98°]", "Ce": "6 Br (2 at 2.74, 2 at 2.78 and 2 at 2.86 Å) [CeBr₆ octahedron, angles 86 to 94°]", "Br1": "1 Li at 2.61 Å, 1 Ce at 2.86 Å and 1 Ca at 2.95 Å", "Br2": "1 Ce at 2.78 Å and 1 Ca at 2.92 Å", "Br3": "1 Li at 2.53 Å and 1 Ce at 2.74 Å", "Br4": "2 Li at 2.48 and 2.50 Å (80° apart) and 1 Ca at 2.83 Å"}, "shortest_distances_of_other_pairs_Å": {"Li–Li": 3.19}, "lowest_mixture_of_other_formulas": [{"formula": "Li2CeBr6", "space_group": "P-31c", "share_of_atoms": 0.75, "formation_energy_eV_per_atom": -1.749, "structure_is_by_analogy": true}, {"formula": "CaBr2", "space_group": "R-3m", "share_of_atoms": 0.25, "formation_energy_eV_per_atom": -2.298, "structure_is_from": "Alexandria"}], "energy_above_that_mixture_meV_per_atom": 39}, "notes_on_the_results": {"notes": ["Through its 4 Br, Li shares an edge with 1 Li, and corners with 3 Ca and 2 Ce. Through its 6 Br, Ca shares edges with 2 Ce, and corners with 6 Li. Through its 6 Br, Ce shares edges with 2 Ca, and corners with 4 Li.", "The CaBr₂ in the mixture lies 7 meV per atom below a measured form, which is in space group Pnnm (COD 4031227).", "No moments survive from a start with parallel spins.", "The band gap is direct, at a point near k = (−0.18, 0.26, 0.32). The conduction bands are as low at the zone-boundary point k = (0.5, 0.5, 0), to within 0.01 eV. Here k is in the reciprocal axes of the conventional cell.", "Its Ce comes out tetravalent, with no moment, which is doubtful in a compound without N, O, F or Cl: in our tests Ce was trivalent in all 30 such compounds that had a gap and a measured structure, though most of their formulas ask for that. So the real crystal, if it exists, may have moments on Ce, and then a narrower gap or none, whatever the method's usual error."]}, "run_times": {"relaxation_and_ground_state": ["The learned potential PET-MAD, first guess at the structure, which DFT may not use (12 atoms): 13 s on 4 vCPUs (AMD EPYC).", "r²SCAN+rVV10 single point, 2 runs (12 atoms): 9 s (24 k-points, spin-polarised) and 21 s (120 k-points) on 16 vCPUs (Intel Xeon).", "r²SCAN+rVV10 relaxation (12 atoms, 64 k-points, 6 steps): 14 s on 16 vCPUs (AMD EPYC).", "r²SCAN+rVV10 single point with band energies, 3 runs (12 atoms, 36 k-points): from 5 s (bands at 106 k-points) to 14 s (bands at 64 k-points) on 16 vCPUs, summing to 26 s.", "Together these used 20 vCPU-minutes."]}}